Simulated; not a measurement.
{"formula": "PdPtCuGa", "space_group": "Pmmm", "property": "electric field gradients and quadrupole couplings", "method": {"name": "r²SCAN", "program": "our DFT code", "known_error": "These runs use's own PAW data, which differ from the ground state's."}, "notes": ["The gradients are for atoms at rest. Vzz is the tensor's principal value of largest size. A coupling is the size of eQVzz/h, for the isotope's tabulated quadrupole moment Q (Stone, IAEA, INDC(NDS)-0833, 2021).", "Spin–orbit coupling is left out, which can move the gradients at and beside Pt. In our tests it moved some heavy elements' by next to nothing, and Bi's in Bi₂Se₃ by over half.", "We haven't compared a gradient at Pt with measurement, so the known error doesn't cover it."], "caution": "Some of these results are doubtful; see the notes after them.", "values": {"sites": {"Pd": {"Vzz_1e21_V_per_m2": -8.26, "asymmetry": 0.55, "isotope": "105Pd", "quadrupole_coupling_size_MHz": 132, "highest_NQR_line_MHz": 37.6}, "Pt": {"Vzz_1e21_V_per_m2": -19.4, "asymmetry": 0.54, "Vzz_axis": "along c"}, "Cu": {"Vzz_1e21_V_per_m2": -3.43, "asymmetry": 0.22, "isotope": "63Cu", "quadrupole_coupling_size_MHz": 18.2, "highest_NQR_line_MHz": 9.18}, "Ga": {"Vzz_1e21_V_per_m2": 1.9, "asymmetry": 0.17, "isotope": "69Ga", "quadrupole_coupling_size_MHz": 7.87, "highest_NQR_line_MHz": 3.96}}}, "structure": {"cell": {"a": 3.495, "b": 3.965, "c": 3.996}, "sites": [["Pd", "1a", 0, 0, 0], ["Pt", "1g", 0, 0.5, 0.5], ["Cu", "1f", 0.5, 0.5, 0], ["Ga", "1d", 0.5, 0, 0.5]], "relaxed_in": "r²SCAN", "starting_structure": "a calculated one from the Alexandria database"}, "ground_state": {"method": "r²SCAN", "program": "our DFT code", "energy_above_hull_meV_per_atom": 18, "magnetic_order": "none"}, "notes_on_the_results": {"notes": ["By Löwdin's projections in our DFT code, Pt's d orbitals hold 9.11 electrons, and dxy + dx²−y² − (dxz + dyz)/2 − dz² is −0.08, with z along the axis of Vzz. These counts move charge from anions to cations, so they compare only between sites with like neighbours, and to about 0.03 electron. A positive imbalance makes Vzz more positive, but uneven p orbitals, which aren't counted, often outweigh it.", "The gradient at Pd and Pt is what is left of large parts that cancel. In our repeats of gradients over 0.3 × 10²¹ V/m² that passed our other checks, our DFT code's and VASP's sizes differed by over a quarter at 3 of 36 sites of Pd.", "At Pd, Cu and Ga, a coarser mesh of k-points may change the gradient by up to a quarter, or by 0.04 × 10²¹ V/m² where it is small.", "The remaining notes are on the crystal's structure and ground state.", "The crystal lies 18 meV per atom above another structure of this formula, one from our own calculations in space group I-4m2."]}, "run_times": {"this_property": ["Our DFT code, r²SCAN single point with electric field gradients (4 atoms, 17,600 k-points): 94 s on 4 vCPUs (Intel Xeon).", "Our DFT code, r²SCAN single point with electric field gradients on a coarser k-mesh as a check (4 atoms, 7,140 k-points): 34 s on 4 vCPUs (Intel Xeon).", "Our DFT code, r²SCAN single point (4 atoms, 3,696 k-points): 46 s on 4 vCPUs (AMD EPYC).", "Together these used 12 vCPU-minutes."]}}